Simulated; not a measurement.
{"formula": "CsH2BrF8", "space_group": "C2/m", "property": "effective masses", "method": {"name": "r²SCAN without spin–orbit coupling or phonons, as the bare bands' conductivity masses, averaged over each edge's carriers at 300 K", "program": "The DFT code and BoltzTraP2 26.3.1"}, "notes": ["A carrier's mass is the harmonic mean over directions.", "The distance to the next band is the least at one k-point, among the states within 0.1 eV of the edge.", "A density-of-states mass gives the effective density of states at 300 K, and can lie under the conductivity mass where a band isn't parabolic.", "Values are capped at 50 mₑ. A heavier mass is only rough, and the interpolation's noise can make it far too light.", "Coordinates of k are in the reciprocal axes of the conventional cell.", "The remaining notes are on the crystal's structure and ground state.", "The gap of a halide in r²SCAN is typically 25 to 35% too narrow, by our tests."], "caution": "Some of these results are doubtful; see the notes after them.", "structure": {"cell": {"a": 8.936, "b": 5.573, "c": 8.315, "beta": 103.93}, "sites": [["Cs", "2a", 0, 0, 0], ["H", "4i", 0.2964, 0, 0.7515], ["Br", "2c", 0, 0, 0.5], ["F", "4i", 0.2194, 0, 0.5547], ["F", "4i", 0.3219, 0, 0.8694], ["F", "8j", 0.0043, 0.2337, 0.6626]], "relaxed_in": "r²SCAN", "starting_structure": "a calculated one from the Alexandria database"}, "values": {"electron_mass_mₑ": 17, "electron_masses_by_direction_mₑ": {"along a": 9.0, "along b": 15, "normal to the ab plane": "over 50"}, "electron_density_of_states_mass_mₑ": 13, "effective_density_of_conduction_states_at_300_K_per_cm3": 1.1e+21, "conduction_bottom_at": "Γ", "distance_to_the_next_conduction_band_eV": 0.26, "hole_mass_mₑ": 9.4, "hole_masses_by_direction_mₑ": {"along b": 3.5, "at 7° from a": 43, "at 7° from the normal to the ab plane": "over 50"}, "hole_density_of_states_mass_mₑ": 16, "effective_density_of_valence_states_at_300_K_per_cm3": 1.6e+21, "valence_top_at": "near k = (0, 0.55, 0.5)", "distance_to_the_next_valence_band_eV": 1.49}, "ground_state": {"method": "r²SCAN", "program": "dft", "energy_above_hull_meV_per_atom": 32, "magnetic_order": "none"}, "notes_on_the_results": {"notes": ["Electrons, whose edge lies at Γ: 9.04 mₑ along a, 15.4 along b and 1800 normal to the ab plane, with a harmonic mean of 17.0. Their density-of-states mass, with all bands and valleys, is 12.5 mₑ. At the edge's own wavevector, the next band lies 0.56 eV higher. Among the states within 0.1 eV of the edge, that vertical distance falls to about 0.26 eV.", "Holes, whose edge lies at a point near k = (0, 0.55, 0.5): 3.45 mₑ along b, 42.6 at 7° from a and 130 at 7° from the normal to the ab plane, with a harmonic mean of 9.35. Their density-of-states mass, with all bands and valleys, is 15.8 mₑ. At the edge's own wavevector, the next band lies 1.77 eV lower. Among the states within 0.1 eV of the edge, that vertical distance falls to about 1.49 eV.", "HSE06 puts the conduction bottom at zone-boundary point k = (0, 0, 0.5), so the electrons' masses may differ from these.", "With spin–orbit coupling the conduction bottom is at the zone-boundary point k = (0, 0, 0.5), so the electrons' masses may differ from these."], "on_the_method": {"known_error": "We have no test on bands as narrow as its electrons' and holes', whose masses depend strongly on the functional, and whose real carriers often hop as small polarons."}}, "run_times": {"this_property": ["r²SCAN single point with band energies (12 atoms, 48 k-points, bands at 78 k-points): 20 s on 4 vCPUs (Intel Xeon).", "r²SCAN single point with band energies, 3 runs (12 atoms, 48 k-points): from 8 s (bands at 320 k-points) to 13 s (bands at 288 k-points) on 16 vCPUs (Intel Xeon), summing to 32 s.", "BoltzTraP2, band interpolation and Boltzmann transport (12 atoms, 3 bands, 326 irreducible k-points): 3 s on 4 vCPUs (AMD EPYC).", "Together these used 10 vCPU-minutes."]}}